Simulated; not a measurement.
{"formula": "CdCN3H6I3", "space_group": "Cc", "property": "spontaneous polarisation and its reversal", "method": {"name": "r²SCAN+rVV10, by the Berry phase along a path from a relaxed non-polar structure, at 0 K", "program": "The DFT code, with our own scripts for that structure, the path, the branch and the barrier", "known_error": "In our only test against measurement of a route that moves protons, the tilting of thiourea's molecules, the polarisation was 1.9 times the measured one, and in ice a route that passes them between molecules gave one opposite to the molecules' own dipoles."}, "notes": ["The polarisation is the change from the reference, a non-polar structure halfway to the reversed crystal, on the one branch that the Berry phase follows over 7 points of a path from there to the crystal, which are interpolated and not relaxed. It is the charge that this route carries, and one that moves other atoms, or turns whole molecules, can give another size or the opposite sign.", "Protons move on this route. One that turns whole molecules or groups right over isn't tried, and may be far easier, with a polarisation of another size or the opposite sign.", "The components add as vectors along the cell's oblique axes, and so aren't projections.", "The reference was relaxed with its symmetry held, and is given with its own axes, origin and order of sites.", "The ideal field comes from the path's steepest slope of the energy against the polarisation, with the whole crystal turning over at once. Real crystals switch at far lower fields, by moving the walls between domains, if they don't break down first.", "References were sought only in the crystal's primitive cell. An antipolar order that needs a larger cell wasn't tried, and could lie far lower, even below the crystal.", "The values leave out spin–orbit coupling.", "The remaining notes are on the crystal's structure and ground state.", "The gap in r²SCAN+rVV10 is typically 20 to 30% too narrow, by our tests.", "With spin–orbit coupling a gap in r²SCAN+rVV10 is usually too narrow, so it needn't be nearer the real one than the gap without."], "caution": "Some of these results are doubtful; see the notes after them.", "values": {"spontaneous_polarisation_μC_per_cm2": 9.2, "switching_barrier_upper_bound_meV_per_atom": 3.7, "polar_well_depth_upper_bound_meV_per_atom": 2.1, "ideal_switching_field_upper_bound_MV_per_cm": 14.7, "its_components_along_the_axes_μC_per_cm2": {"a": -6.5, "c": -8.5}, "quanta_between_branches_μC_per_cm2": {"a": 25.5, "c": 25.0}, "shifts_along_the_polarisation_Å": {"Cd": 0.63, "C": 0.01, "N1": 0.09, "N2": 0.19, "N3": -0.28, "H1": 0.23, "H2": 0.0, "H3": -0.34, "H4": -0.47, "H5": 0.61, "H6": 0.29, "I1": -0.04, "I2": -0.14, "I3": 0.2}, "reference_band_gap_eV": 3.2, "reference_energy_above_the_crystal_meV_per_atom": 2.1, "reference_structure": {"space_group": "C2/c", "cell": {"a": 8.094, "b": 16.619, "c": 7.956, "beta": 108.8}, "sites": [["Cd", "4e", 0, 0.0491, 0.25], ["C", "4e", 0, 0.682, 0.25], ["N", "4e", 0, 0.762, 0.25], ["N", "8f", 0.0067, 0.3581, 0.8964], ["H", "8f", 0.0009, 0.207, 0.8593], ["H", "8f", 0.012, 0.3284, 0.0088], ["H", "8f", 0.0232, 0.4184, 0.9015], ["I", "4e", 0, 0.2156, 0.25], ["I", "8f", 0.2371, 0.0482, 0.6534]]}}, "structure": {"cell": {"a": 8.247, "b": 16.188, "c": 8.092, "beta": 106.2}, "sites": [["Cd", "4a", 0, 0.0463, 0], ["C", "4a", 0.0376, 0.3182, 0.5825], ["N", "4a", 0.0177, 0.355, 0.431], ["N", "4a", 0.0175, 0.3611, 0.7153], ["N", "4a", 0.082, 0.2391, 0.6022], ["H", "4a", 0.0162, 0.331, 0.8244], ["H", "4a", 0.0224, 0.3215, 0.327], ["H", "4a", 0.0939, 0.2109, 0.7161], ["H", "4a", 0.11, 0.2065, 0.5075], ["H", "4a", 0.4624, 0.0825, 0.1946], ["H", "4a", 0.4701, 0.0871, 0.9118], ["I", "4a", 0.0559, 0.2121, 0.0782], ["I", "4a", 0.2828, 0.0477, 0.5056], ["I", "4a", 0.295, 0.4504, 0.1498]], "relaxed_in": "r²SCAN+rVV10", "starting_structure": "a calculated one from the Materials Project"}, "ground_state": {"method": "r²SCAN+rVV10", "program": "dft", "energy_above_hull_meV_per_atom": 14, "magnetic_order": "none"}, "notes_on_the_results": {"notes": ["The shifts of the crystal's sites run from the reference to the crystal, and are measured from the mean of the N atoms. The largest shift in any direction is 0.80 Å, of H.", "The path has a hump, 49% of the way from the crystal to the reference. It may be far smaller or absent on a better path, and another route could be easier. Without the hump, the barrier would be the reference's own height.", "The path has a gap at every point that was calculated.", "The search went on to far references, which take a large shear, or a shift of over 1.2 Å for some atom or 0.56 Å as a root mean square, but any that DFT was given couldn't be relaxed, or changed too far as it relaxed."]}, "run_times": {"this_property": ["r²SCAN+rVV10 relaxation, 5 runs (28 atoms): from 30 s (96 k-points, 2 steps) to 2.5 min (192 k-points, 14 steps) on 16 vCPUs (Intel Xeon), summing to 5.7 min.", "r²SCAN+rVV10 single point with band energies, 3 runs (28 atoms, 3×3×3 k-mesh): from 11 s (bands at 17 k-points) to 22 s (bands at 67 k-points) on 16 vCPUs (Intel Xeon), summing to 48 s.", "r²SCAN+rVV10 single point with Berry-phase polarisation, 7 runs (28 atoms, 36 k-points): 9 to 21 s each on 16 vCPUs, summing to 98 s.", "r²SCAN+rVV10 relaxation, unconverged (28 atoms, 3×3×3 k-mesh, 30 steps): 97 s on 16 vCPUs (Intel Xeon).", "Together these used 2.6 vCPU-hours."]}}